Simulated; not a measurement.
{"pair": "N–Au", "atomic_numbers": [7, 79], "series": ["Short-range repulsion between N and another atom", "Short-range repulsion between Au and another atom"], "about": "The energy of two neutral atoms as they're pushed together, over that of the separate atoms in the same method. It sets how an ion scatters and slows in plasma etching, sputtering and implantation. Each value is that of the lowest electronic state found with the nuclei at rest. A real collision can be too fast to stay in that state, and can eject electrons, and in a solid the neighbours change the last few eV.", "method": "All-electron calculations in PySCF, spin-unrestricted, with scalar relativity (spin-free X2C), Gaussian nuclei, density fitting and no spin–orbit coupling. The basis is Dyall's uncontracted all-electron triple-zeta one, to which we added even-tempered diffuse functions, and d and f functions in its gaps. It has no counterpoise correction. Of the functionals, r²SCAN is the main one, and only ωB97M-V has a term for dispersion.", "search": "At each distance r²SCAN searched the spins and the numbers of filled σ, π, δ and φ orbitals, in the like double-zeta basis, with real orbitals and the symmetry C2v. It moved one electron at a time, tried the neighbouring distances' configurations and orbitals, and tried opposite spins on the two atoms. The other methods ranked up to twelve of its configurations within 2 eV of its lowest, in that basis. Its own lowest few and each of theirs were then run in the triple-zeta basis, where each method gives its lowest. They all start from r²SCAN's orbitals, so they can miss a state that it puts higher or lacks, as where Hartree–Fock would part the two spins further, or slide into another of the same symmetry. No solution's stability was tested, so one may be a saddle point, and too high. For each free atom, up to eight within 2 eV were run in every method. A d-block atom was also run from every high-spin filling of its s and d orbitals, and of their hybrids. Under about 100 eV, Hartree–Fock then made a like search of its own for the pair, and gives the lower of its two results. MP2 and CCSD(T) weren't run on that search's states.", "correlated_methods": "CCSD(T) is unrestricted MP2 in the triple-zeta basis, plus the difference between CCSD(T) and MP2 in the double-zeta one, without its highest empty orbitals. For the pair it's the lowest over the configurations that are lowest in r²SCAN, ωB97M-V or MP2. A run with an amplitude over 0.6 has broken down, and isn't counted, for the pair or for an atom. CCSD(T) also needs the same Hartree–Fock determinant in both bases. So under 100 eV it isn't given where a jump in the difference between their MP2 correlation energies suggests otherwise, as at about 0.2% of points. MP2 and CCSD(T) correlate the outer 16 of the 86 electrons, and are given only at distances where a gap still lies between those and the rest. In MP2 tests of four heavy pairs that freeze shallow shells, that raised the repulsion by up to 4% at 20 to 110 eV, and by up to 16% at a few eV.", "formulas": "ZBL, Kr–C and Molière aren't calculations of this pair. They're the general screened Coulomb formulas that simulators of sputtering and implantation use, with the last two on Firsov's screening length, as in SDTrimSP's manual (Mutzke et al., report IPP 2019-02).", "numerical_checks": "A sample of 89 pairs was searched again, about twice as widely. Atoms with open d shells are the hardest to search, and there is one such atom in 39 of those pairs, and two in 14. Of the sample's 1845 distances, the second search was over 0.05 eV lower at 5 (at worst by 0.08 eV, for Mg–La at 2.2 Å, or 4% of its energy of 2.11 eV), and the first at 4 (at worst by 0.12 eV, for Br–Zr at 2 Å, or 7.1% of its energy of -1.67 eV). At 24 test geometries of 12 pairs, a much finer grid, exact integrals on the same density, and dropping fewer nearly dependent functions each moved r²SCAN's repulsion by at most 0.004 eV, and at most 0.7%.", "lab_check": "This sort of pair hasn't been checked against measurements, which we have only for pairs of noble gases. Pairs of noble gases missed our check against 26 curves of 14 pairs, which were fitted to the scattering of fast beams between 1954 and 1974, and mostly come from one review (Leonas, Sov. Phys. Usp. 15, 266 (1973)). At the middles of those curves, from 0.4 to 78 eV, r²SCAN's closest approach is off by a mean 5.4% (the mark was 5%, the signed mean is +3.7% and the worst 13%), CCSD(T)'s by 5.4% and the ZBL formula's by 9.7%. In its changes between pairs, of a mean 0.61 Å, r²SCAN is off by 21% (the mark was a third), with the right sign in 219 of the 222 over 0.1 Å.", "free_atoms_in_r²SCAN": {"N": {"spin": 3, "highest_filled_level_eV": -8.89}, "Au": {"spin": 1, "highest_filled_level_eV": -6.33}}, "energies_eV": [{"distance_Å": 0.2, "r²SCAN": 8668.6, "LDA": 8661.0, "PBE0": 8666.8, "ωB97M-V": 8667.9, "Hartree–Fock": 8666.2, "MP2": 8664.8, "CCSD(T)": 8665.1, "ZBL": 9729.4, "Kr–C": 9062.2, "Molière": 8849.6}, {"distance_Å": 0.25, "r²SCAN": 5356.8, "LDA": 5349.0, "PBE0": 5356.0, "ωB97M-V": 5357.6, "Hartree–Fock": 5358.6, "MP2": 5357.3, "CCSD(T)": 5357.7, "ZBL": 5985.3, "Kr–C": 5572.9, "Molière": 5590.3}, {"distance_Å": 0.3, "r²SCAN": 3491.2, "LDA": 3484.0, "PBE0": 3490.8, "ωB97M-V": 3492.1, "Hartree–Fock": 3495.0, "MP2": 3493.7, "CCSD(T)": 3494.0, "ZBL": 3898.2, "Kr–C": 3628.3, "Molière": 3773.3}, {"distance_Å": 0.35, "r²SCAN": 2344.4, "LDA": 2338.5, "PBE0": 2344.1, "ωB97M-V": 2344.8, "Hartree–Fock": 2346.8, "MP2": 2345.5, "CCSD(T)": 2345.7, "ZBL": 2648.7, "Kr–C": 2460.4, "Molière": 2665.1}, {"distance_Å": 0.4, "r²SCAN": 1629.8, "LDA": 1624.6, "PBE0": 1629.5, "ωB97M-V": 1630.0, "Hartree–Fock": 1631.8, "MP2": 1630.6, "CCSD(T)": 1630.8, "ZBL": 1860.4, "Kr–C": 1721.1, "Molière": 1943.2}, {"distance_Å": 0.45, "r²SCAN": 1168.9, "LDA": 1164.3, "PBE0": 1168.8, "ωB97M-V": 1169.6, "Hartree–Fock": 1170.9, "MP2": 1170.2, "CCSD(T)": 1170.4, "ZBL": 1342.0, "Kr–C": 1234.4, "Molière": 1449.7}, {"distance_Å": 0.5, "r²SCAN": 856.9, "LDA": 852.6, "PBE0": 856.8, "ωB97M-V": 857.6, "Hartree–Fock": 859.1, "MP2": 858.5, "CCSD(T)": 858.7, "ZBL": 989.5, "Kr–C": 903.9, "Molière": 1100.0}, {"distance_Å": 0.6, "r²SCAN": 471.6, "LDA": 468.0, "PBE0": 471.5, "ωB97M-V": 472.1, "Hartree–Fock": 473.8, "MP2": 473.0, "CCSD(T)": 473.3, "ZBL": 566.4, "Kr–C": 509.5, "Molière": 656.3}, {"distance_Å": 0.7, "r²SCAN": 264.4, "LDA": 261.4, "PBE0": 264.2, "ωB97M-V": 264.7, "Hartree–Fock": 266.2, "MP2": 265.1, "CCSD(T)": 265.5, "ZBL": 341.6, "Kr–C": 302.5, "Molière": 404.6}, {"distance_Å": 0.8, "r²SCAN": 151.9, "LDA": 149.3, "PBE0": 151.8, "ωB97M-V": 152.1, "Hartree–Fock": 153.9, "MP2": 152.3, "CCSD(T)": 152.7, "ZBL": 214.1, "Kr–C": 186.8, "Molière": 255.0}, {"distance_Å": 0.9, "r²SCAN": 89.06, "LDA": 86.75, "PBE0": 89.05, "ωB97M-V": 89.3, "Hartree–Fock": 91.65, "MP2": 89.32, "CCSD(T)": 89.86, "ZBL": 138.3, "Kr–C": 118.8, "Molière": 163.4}, {"distance_Å": 1.0, "r²SCAN": 52.44, "LDA": 50.31, "PBE0": 52.55, "ωB97M-V": 52.78, "Hartree–Fock": 55.76, "MP2": 52.65, "CCSD(T)": 53.34, "ZBL": 91.49, "Kr–C": 77.2, "Molière": 106.1}, {"distance_Å": 1.1, "r²SCAN": 30.3, "LDA": 28.34, "PBE0": 30.52, "ωB97M-V": 30.77, "Hartree–Fock": 34.19, "MP2": 30.49, "CCSD(T)": 31.27, "ZBL": 61.8, "Kr–C": 51.05, "Molière": 69.53}, {"distance_Å": 1.2, "r²SCAN": 16.68, "LDA": 14.89, "PBE0": 17.01, "ωB97M-V": 17.29, "Hartree–Fock": 20.92, "MP2": 16.89, "CCSD(T)": 17.69, "ZBL": 42.51, "Kr–C": 34.2, "Molière": 45.96}, {"distance_Å": 1.3, "r²SCAN": 8.328, "LDA": 6.706, "PBE0": 8.738, "ωB97M-V": 9.056, "Hartree–Fock": 12.72, "MP2": 8.616, "CCSD(T)": 9.348, "ZBL": 29.72, "Kr–C": 23.15, "Molière": 30.6}, {"distance_Å": 1.4, "r²SCAN": 3.311, "LDA": 1.84, "PBE0": 3.774, "ωB97M-V": 4.117, "Hartree–Fock": 7.665, "MP2": 3.727, "CCSD(T)": 4.307, "ZBL": 21.09, "Kr–C": 15.8, "Molière": 20.49}, {"distance_Å": 1.5, "r²SCAN": 0.402, "LDA": -0.934, "PBE0": 0.888, "ωB97M-V": 1.241, "Hartree–Fock": 4.56, "MP2": 0.981, "CCSD(T)": 1.352, "ZBL": 15.17, "Kr–C": 10.86, "Molière": 13.79}, {"distance_Å": 1.6, "r²SCAN": -1.19, "LDA": -2.405, "PBE0": -0.707, "ωB97M-V": -0.36, "Hartree–Fock": 2.66, "MP2": -0.452, "CCSD(T)": -0.298, "ZBL": 11.06, "Kr–C": 7.502, "Molière": 9.324}, {"distance_Å": 1.8, "r²SCAN": -2.266, "LDA": -3.274, "PBE0": -1.842, "ωB97M-V": -1.548, "Hartree–Fock": 0.874, "MP2": -1.385, "CCSD(T)": -1.505, "ZBL": 6.073, "Kr–C": 3.629, "Molière": 4.31}], "closest_approach": {"about": "The turning point of a head-on collision with that energy in the centre-of-mass frame, by interpolating each method's energies.", "values": [{"energy_eV": 1, "distance_Å": {"r²SCAN": 1.474, "LDA": 1.425, "PBE0": 1.495, "ωB97M-V": 1.512, "Hartree–Fock": 1.776, "MP2": 1.499, "CCSD(T)": 1.517, "ZBL": 2.487, "Kr–C": 2.164, "Molière": 2.187}, "formulas'_errors_in_%_of_r²SCAN's_distance": {"ZBL": 68.7, "Kr–C": 46.8, "Molière": 48.4}, "of_the_methods_but_Hartree–Fock": {"spread_in_%_of_r²SCAN's_distance": 6.2, "against_ZBL": "all stop the atoms closer together"}}, {"energy_eV": 3, "distance_Å": {"r²SCAN": 1.408, "LDA": 1.371, "PBE0": 1.422, "ωB97M-V": 1.433, "Hartree–Fock": 1.578, "MP2": 1.421, "CCSD(T)": 1.438, "ZBL": 2.054, "Kr–C": 1.853, "Molière": 1.895}, "formulas'_errors_in_%_of_r²SCAN's_distance": {"ZBL": 45.8, "Kr–C": 31.6, "Molière": 34.6}, "of_the_methods_but_Hartree–Fock": {"spread_in_%_of_r²SCAN's_distance": 4.8, "against_ZBL": "all stop the atoms closer together"}}, {"energy_eV": 10, "distance_Å": {"r²SCAN": 1.275, "LDA": 1.253, "PBE0": 1.281, "ωB97M-V": 1.286, "Hartree–Fock": 1.348, "MP2": 1.279, "CCSD(T)": 1.29, "ZBL": 1.633, "Kr–C": 1.522, "Molière": 1.582}, "formulas'_errors_in_%_of_r²SCAN's_distance": {"ZBL": 28.0, "Kr–C": 19.3, "Molière": 24.0}, "of_the_methods_but_Hartree–Fock": {"spread_in_%_of_r²SCAN's_distance": 2.9, "against_ZBL": "all stop the atoms closer together"}}, {"energy_eV": 30, "distance_Å": {"r²SCAN": 1.102, "LDA": 1.09, "PBE0": 1.103, "ωB97M-V": 1.105, "Hartree–Fock": 1.127, "MP2": 1.103, "CCSD(T)": 1.108, "ZBL": 1.297, "Kr–C": 1.233, "Molière": 1.305}, "formulas'_errors_in_%_of_r²SCAN's_distance": {"ZBL": 17.8, "Kr–C": 11.9, "Molière": 18.4}, "of_the_methods_but_Hartree–Fock": {"spread_in_%_of_r²SCAN's_distance": 1.6, "against_ZBL": "all stop the atoms closer together"}}, {"energy_eV": 100, "distance_Å": {"r²SCAN": 0.878, "LDA": 0.874, "PBE0": 0.878, "ωB97M-V": 0.879, "Hartree–Fock": 0.883, "MP2": 0.879, "CCSD(T)": 0.88, "ZBL": 0.978, "Kr–C": 0.939, "Molière": 1.014}, "formulas'_errors_in_%_of_r²SCAN's_distance": {"ZBL": 11.4, "Kr–C": 7.0, "Molière": 15.5}, "of_the_methods_but_Hartree–Fock": {"spread_in_%_of_r²SCAN's_distance": 0.7, "against_ZBL": "all stop the atoms closer together"}}, {"energy_eV": 300, "distance_Å": {"r²SCAN": 0.678, "LDA": 0.676, "PBE0": 0.678, "ωB97M-V": 0.678, "Hartree–Fock": 0.679, "MP2": 0.678, "CCSD(T)": 0.678, "ZBL": 0.727, "Kr–C": 0.702, "Molière": 0.764}, "formulas'_errors_in_%_of_r²SCAN's_distance": {"ZBL": 7.3, "Kr–C": 3.5, "Molière": 12.8}, "of_the_methods_but_Hartree–Fock": {"spread_in_%_of_r²SCAN's_distance": 0.4, "against_ZBL": "all stop the atoms closer together"}}, {"energy_eV": 1000, "distance_Å": {"r²SCAN": 0.4749, "LDA": 0.4742, "PBE0": 0.4749, "ωB97M-V": 0.475, "Hartree–Fock": 0.4753, "MP2": 0.4751, "CCSD(T)": 0.4752, "ZBL": 0.4982, "Kr–C": 0.4835, "Molière": 0.518}, "formulas'_errors_in_%_of_r²SCAN's_distance": {"ZBL": 4.9, "Kr–C": 1.8, "Molière": 9.0}, "of_the_methods_but_Hartree–Fock": {"spread_in_%_of_r²SCAN's_distance": 0.2, "against_ZBL": "all stop the atoms closer together"}}, {"energy_eV": 3000, "distance_Å": {"r²SCAN": 0.3186, "LDA": 0.3183, "PBE0": 0.3186, "ωB97M-V": 0.3186, "Hartree–Fock": 0.3187, "MP2": 0.3187, "CCSD(T)": 0.3187, "ZBL": 0.3334, "Kr–C": 0.3239, "Molière": 0.3324}, "formulas'_errors_in_%_of_r²SCAN's_distance": {"ZBL": 4.6, "Kr–C": 1.7, "Molière": 4.3}, "of_the_methods_but_Hartree–Fock": {"spread_in_%_of_r²SCAN's_distance": 0.1, "against_ZBL": "all stop the atoms closer together"}}]}, "momentum_transfer_cross_section": {"about": "The classical scattering integral of 1 − cos θ over the impact area, at that energy in the centre-of-mass frame, by our own quadrature. A calculated curve counts only where it's positive, so the pair's attraction is left out. The nuclear stopping is the energy that the moving atom loses to one at rest, integrated over the impact area, and so is that area times half its loss in a head-on collision. It's for the elements' mean masses, and leaves out electronic stopping.", "values": [{"energy_eV": 100, "area_Å²": {"r²SCAN": 2.83, "LDA": 2.8, "PBE0": 2.83, "ωB97M-V": 2.83, "MP2": 2.83, "CCSD(T)": 2.84, "ZBL": 3.58, "Kr–C": 3.3, "Molière": 3.79}, "formulas'_errors_in_%_of_r²SCAN's_area": {"ZBL": 26.4, "Kr–C": 16.3, "Molière": 33.6}, "nuclear_stopping": {"N on Au": {"energy_in_the_laboratory_eV": 107, "eV_Å²": {"r²SCAN": 37.6, "ZBL": 47.6}}, "Au on N": {"energy_in_the_laboratory_eV": 1506, "eV_Å²": {"r²SCAN": 529.0, "ZBL": 669.0}}}}, {"energy_eV": 300, "area_Å²": {"r²SCAN": 1.74, "LDA": 1.73, "PBE0": 1.74, "ωB97M-V": 1.74, "MP2": 1.74, "CCSD(T)": 1.74, "ZBL": 2.05, "Kr–C": 1.9, "Molière": 2.25}, "formulas'_errors_in_%_of_r²SCAN's_area": {"ZBL": 17.5, "Kr–C": 9.2, "Molière": 29.1}, "nuclear_stopping": {"N on Au": {"energy_in_the_laboratory_eV": 321, "eV_Å²": {"r²SCAN": 69.4, "ZBL": 81.5}}, "Au on N": {"energy_in_the_laboratory_eV": 4519, "eV_Å²": {"r²SCAN": 976.0, "ZBL": 1150.0}}}}, {"energy_eV": 1000, "area_Å²": {"r²SCAN": 0.909, "LDA": 0.907, "PBE0": 0.909, "ωB97M-V": 0.91, "MP2": 0.911, "CCSD(T)": 0.911, "ZBL": 1.01, "Kr–C": 0.944, "Molière": 1.11}, "formulas'_errors_in_%_of_r²SCAN's_area": {"ZBL": 10.7, "Kr–C": 3.9, "Molière": 21.9}, "nuclear_stopping": {"N on Au": {"energy_in_the_laboratory_eV": 1071, "eV_Å²": {"r²SCAN": 121.0, "ZBL": 134.0}}, "Au on N": {"energy_in_the_laboratory_eV": 15062, "eV_Å²": {"r²SCAN": 1700.0, "ZBL": 1880.0}}}}, {"energy_eV": 3000, "area_Å²": {"r²SCAN": 0.434, "LDA": 0.433, "PBE0": 0.434, "ωB97M-V": 0.434, "MP2": 0.434, "CCSD(T)": 0.434, "ZBL": 0.475, "Kr–C": 0.449, "Molière": 0.495}, "formulas'_errors_in_%_of_r²SCAN's_area": {"ZBL": 9.5, "Kr–C": 3.4, "Molière": 14.1}, "nuclear_stopping": {"N on Au": {"energy_in_the_laboratory_eV": 3213, "eV_Å²": {"r²SCAN": 173.0, "ZBL": 189.0}}, "Au on N": {"energy_in_the_laboratory_eV": 45186, "eV_Å²": {"r²SCAN": 2430.0, "ZBL": 2660.0}}}}]}, "electronic_states": {"about": "In r²SCAN. The screening is the energy as a share of the bare nuclei's repulsion. The spin is the excess of electrons with one spin over those with the other, or 2S. Where S² is well over S(S + 1), the determinant mixes several spin states, and its spin needn't be the true ground state's. Other methods' spins are given where their lowest configuration's differs. A dipole is positive if the second atom's end is. The next configuration's energy is over the lowest's, and is given only where one that was run lies within 1 eV. It has to differ in its numbers of σ, π, δ or φ electrons, or of doubly filled orbitals.", "values": [{"distance_Å": 0.2, "screening": 0.218, "electrons": "30 σ, 36 π, 16 δ, 4 φ", "spin": 0, "S²": 0.0, "highest_filled_level_eV": -6.62, "dipole_D": 0.29, "starts_tried": 4}, {"distance_Å": 0.25, "screening": 0.168, "electrons": "30 σ, 36 π, 16 δ, 4 φ", "spin": 0, "S²": 0.0, "highest_filled_level_eV": -6.55, "dipole_D": -0.03, "starts_tried": 5}, {"distance_Å": 0.3, "screening": 0.132, "electrons": "30 σ, 36 π, 16 δ, 4 φ", "spin": 0, "S²": 0.0, "highest_filled_level_eV": -6.07, "dipole_D": 0.04, "starts_tried": 7}, {"distance_Å": 0.35, "screening": 0.103, "electrons": "30 σ, 36 π, 16 δ, 4 φ", "spin": 0, "S²": 0.0, "highest_filled_level_eV": -5.73, "dipole_D": 0.74, "next_configuration_eV": 0.87, "starts_tried": 7}, {"distance_Å": 0.4, "screening": 0.0819, "electrons": "30 σ, 36 π, 16 δ, 4 φ", "spin": 0, "S²": 0.0, "highest_filled_level_eV": -5.57, "dipole_D": 1.07, "spin_in_other_methods": {"Hartree–Fock": 2}, "next_configuration_eV": 0.15, "starts_tried": 9}, {"distance_Å": 0.45, "screening": 0.0661, "electrons": "31 σ, 35 π, 16 δ, 4 φ", "spin": 2, "S²": 2.01, "highest_filled_level_eV": -5.16, "dipole_D": -0.63, "next_configuration_eV": 0.88, "starts_tried": 11}, {"distance_Å": 0.5, "screening": 0.0538, "electrons": "31 σ, 35 π, 16 δ, 4 φ", "spin": 2, "S²": 2.01, "highest_filled_level_eV": -4.76, "dipole_D": -1.01, "next_configuration_eV": 0.54, "starts_tried": 14}, {"distance_Å": 0.6, "screening": 0.0355, "electrons": "32 σ, 34 π, 16 δ, 4 φ", "spin": 2, "S²": 2.01, "highest_filled_level_eV": -5.37, "dipole_D": -3.38, "starts_tried": 12}, {"distance_Å": 0.7, "screening": 0.0232, "electrons": "32 σ, 34 π, 16 δ, 4 φ", "spin": 2, "S²": 2.01, "highest_filled_level_eV": -4.98, "dipole_D": -2.67, "starts_tried": 11}, {"distance_Å": 0.8, "screening": 0.0153, "electrons": "32 σ, 34 π, 16 δ, 4 φ", "spin": 2, "S²": 2.01, "highest_filled_level_eV": -4.81, "dipole_D": -2.39, "starts_tried": 9}, {"distance_Å": 0.9, "screening": 0.0101, "electrons": "32 σ, 34 π, 16 δ, 4 φ", "spin": 2, "S²": 2.0, "highest_filled_level_eV": -4.75, "dipole_D": -2.03, "next_configuration_eV": 0.93, "starts_tried": 10}, {"distance_Å": 1.0, "screening": 0.00659, "electrons": "32 σ, 34 π, 16 δ, 4 φ", "spin": 2, "S²": 2.0, "highest_filled_level_eV": -4.79, "dipole_D": -1.45, "next_configuration_eV": 0.92, "starts_tried": 10}, {"distance_Å": 1.1, "screening": 0.00419, "electrons": "32 σ, 34 π, 16 δ, 4 φ", "spin": 2, "S²": 2.01, "highest_filled_level_eV": -4.96, "dipole_D": -0.68, "next_configuration_eV": 0.97, "starts_tried": 10}, {"distance_Å": 1.2, "screening": 0.00251, "electrons": "32 σ, 34 π, 16 δ, 4 φ", "spin": 2, "S²": 2.01, "highest_filled_level_eV": -5.23, "dipole_D": 0.12, "starts_tried": 10}, {"distance_Å": 1.3, "screening": 0.00136, "electrons": "32 σ, 34 π, 16 δ, 4 φ", "spin": 2, "S²": 2.01, "highest_filled_level_eV": -5.56, "dipole_D": 0.81, "starts_tried": 10}, {"distance_Å": 1.4, "screening": 0.000582, "electrons": "32 σ, 34 π, 16 δ, 4 φ", "spin": 2, "S²": 2.02, "highest_filled_level_eV": -5.88, "dipole_D": 1.36, "starts_tried": 12}, {"distance_Å": 1.5, "screening": 7.57e-05, "electrons": "32 σ, 34 π, 16 δ, 4 φ", "spin": 2, "S²": 2.02, "highest_filled_level_eV": -6.18, "dipole_D": 1.74, "starts_tried": 12}, {"distance_Å": 1.6, "screening": -0.000239, "electrons": "32 σ, 34 π, 16 δ, 4 φ", "spin": 2, "S²": 2.02, "highest_filled_level_eV": -6.45, "dipole_D": 1.99, "starts_tried": 13}, {"distance_Å": 1.8, "screening": -0.000512, "electrons": "32 σ, 34 π, 16 δ, 4 φ", "spin": 2, "S²": 2.02, "highest_filled_level_eV": -6.89, "dipole_D": 2.18, "starts_tried": 13}]}, "convergence_with_the_basis": [{"distance_Å": 0.3, "r²SCAN_eV": {"double_zeta": 3511.3, "triple_zeta": 3491.2, "quadruple_zeta": 3489.2}, "triple_over_quadruple_in_%": 0.1}, {"distance_Å": 0.7, "r²SCAN_eV": {"double_zeta": 270.1, "triple_zeta": 264.4, "quadruple_zeta": 263.4}, "triple_over_quadruple_in_%": 0.4}, {"distance_Å": 1.1, "r²SCAN_eV": {"double_zeta": 31.69, "triple_zeta": 30.3, "quadruple_zeta": 30.12}, "triple_over_quadruple_in_%": 0.6}, {"distance_Å": 1.4, "r²SCAN_eV": {"double_zeta": 3.683, "triple_zeta": 3.311, "quadruple_zeta": 3.282}, "triple_over_quadruple_in_%": 0.9}], "against_VASP": {"about": "How close VASP's PAW files can come. These are other runs than those above: r²SCAN without spin and with Fermi smearing of 0.3 eV, for the pair and its atoms, so that both codes treat spin and occupations alike. The values are free energies. VASP had its PBE-made files, a cubic box of 11 Å and the stated cutoff. Its error is against PySCF with all electrons, and includes those of its frozen cores, its overlapping spheres, its cutoff and its box, and that of PySCF's basis. The box's reached 3.5% in tests with Cs, at 3 eV. VASP's error is given as a percentage only where the all-electron repulsion is over 3 eV. A null is a run that didn't converge or finish, as VASP's may not where its spheres overlap far.", "values": [{"distance_Å": 0.8, "all_electrons_eV": 149.0, "VASP_eV": {"N and Au at 400 eV": 132.3, "N_h_GW and Au_sv_GW at 900 eV": 155.6}, "error_in_%": {"N and Au at 400 eV": -11.2, "N_h_GW and Au_sv_GW at 900 eV": 4.4}}, {"distance_Å": 0.9, "all_electrons_eV": 86.09, "VASP_eV": {"N and Au at 400 eV": 83.42, "N_h_GW and Au_sv_GW at 900 eV": 91.07}, "error_in_%": {"N and Au at 400 eV": -3.1, "N_h_GW and Au_sv_GW at 900 eV": 5.8}}, {"distance_Å": 1.0, "all_electrons_eV": 49.46, "VASP_eV": {"N and Au at 400 eV": 51.25, "N_h_GW and Au_sv_GW at 900 eV": 52.82}, "error_in_%": {"N and Au at 400 eV": 3.6, "N_h_GW and Au_sv_GW at 900 eV": 6.8}}, {"distance_Å": 1.1, "all_electrons_eV": 27.36, "VASP_eV": {"N and Au at 400 eV": 29.72, "N_h_GW and Au_sv_GW at 900 eV": 29.38}, "error_in_%": {"N and Au at 400 eV": 8.6, "N_h_GW and Au_sv_GW at 900 eV": 7.4}}, {"distance_Å": 1.2, "all_electrons_eV": 13.81, "VASP_eV": {"N and Au at 400 eV": 15.56, "N_h_GW and Au_sv_GW at 900 eV": 14.83}, "error_in_%": {"N and Au at 400 eV": 12.7, "N_h_GW and Au_sv_GW at 900 eV": 7.4}}, {"distance_Å": 1.3, "all_electrons_eV": 5.561, "VASP_eV": {"N and Au at 400 eV": 6.599, "N_h_GW and Au_sv_GW at 900 eV": 6.03}, "error_in_%": {"N and Au at 400 eV": 18.7, "N_h_GW and Au_sv_GW at 900 eV": 8.4}}, {"distance_Å": 1.4, "all_electrons_eV": 0.657, "VASP_eV": {"N and Au at 400 eV": 1.203, "N_h_GW and Au_sv_GW at 900 eV": 0.9}}, {"distance_Å": 1.5, "all_electrons_eV": -2.126, "VASP_eV": {"N and Au at 400 eV": -1.844, "N_h_GW and Au_sv_GW at 900 eV": -1.969}}, {"distance_Å": 1.6, "all_electrons_eV": -3.581, "VASP_eV": {"N and Au at 400 eV": -3.422, "N_h_GW and Au_sv_GW at 900 eV": -3.464}}, {"distance_Å": 1.8, "all_electrons_eV": -4.371, "VASP_eV": {"N and Au at 400 eV": -4.297, "N_h_GW and Au_sv_GW at 900 eV": -4.294}}, {"distance_Å": 2.0, "all_electrons_eV": -3.958, "VASP_eV": {"N and Au at 400 eV": -3.918, "N_h_GW and Au_sv_GW at 900 eV": -3.904}}]}, "run_times": ["a free atom's levels in PySCF, in r²SCAN and then Hartree–Fock, to choose its frozen core, 2 runs (1 atoms): 2 to 28 s each on 16 vCPUs (AMD EPYC).", "all-electron runs of a free atom in PySCF: a search of its configurations in r²SCAN, and then LDA, PBE0, ωB97M-V, Hartree–Fock, MP2 and CCSD(T), 2 runs (1 atoms): 7 to 216 s each on 16 vCPUs (AMD EPYC).", "all-electron runs of the pair at each distance in PySCF: a search of its configurations in r²SCAN, and then LDA, PBE0, ωB97M-V, Hartree–Fock, MP2 and CCSD(T) (2 atoms): 992 s on 32 vCPUs (AMD EPYC).", "a search of the pair's configurations, in all-electron Hartree–Fock in PySCF (2 atoms): 1,045 s on 16 vCPUs (AMD EPYC).", "all-electron runs of a free atom in PySCF, from each high-spin filling of its s and d orbitals: r²SCAN, LDA, PBE0, ωB97M-V, Hartree–Fock, MP2 and CCSD(T) (1 atoms): 109 s on 16 vCPUs (AMD EPYC).", "all-electron r²SCAN single points without spin in PySCF, of the pair and its atoms (2 atoms): 124 s on 16 vCPUs (AMD EPYC)."]}